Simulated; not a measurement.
{"formula": "CuIn3", "space_group": "Pnma", "property": "relaxed structure and formation energy", "method": {"name": "r²SCAN", "program": "dft", "known_error": "On alloys and other crystals with few anions or none in our tests, it missed measured formation enthalpies by 0.05 eV per atom and volumes by 1.5% on average. Its competing phases and elements may have used any of our builds. Put on one zero, their energies agreed within 0.13 meV per atom in nine of ten, but about one magnetic run in fifty ended in another state."}, "notes": ["A learned potential took the relaxation's first steps, and DFT finished it. No distortion of lower symmetry was looked for, except any that an order of spins or orbitals brings, so the crystal may be unstable against one.", "The hull is built from a list of measured and predicted phases of these elements, in the same method. Most of those were relaxed by a learned potential and then loosely by DFT, which in a few left the potential's cell as it was.", "In our tests the cohesive energies of 22 transition metals missed by 0.4 eV per atom on average, and a compound carries its elements' errors in proportion.", "The states at the Fermi level are averaged over about 0.1 eV.", "A label such as In1 counts that element's sites, in the structure's order.", "The formation energy is relative to fcc Cu and tetragonal In."], "structure": {"cell": {"a": 7.004, "b": 8.347, "c": 5.928}, "sites": [["Cu", "4c", 0.1298, 0.25, 0.0462], ["In", "4c", 0.4949, 0.25, 0.8906], ["In", "8d", 0.1792, 0.5535, 0.8533]], "relaxed_in": "r²SCAN", "before_relaxation": {"source": "a calculated one from the Alexandria database", "space_group": "Pnma", "cell": {"a": 7.029, "b": 8.444, "c": 6.134}, "sites": [["Cu", "4c", 0.1233, 0.25, 0.045], ["In", "4c", 0.4848, 0.25, 0.8802], ["In", "8d", 0.1834, 0.556, 0.8499]]}}, "values": {"formation_energy_eV_per_atom": 0.02, "energy_above_hull_meV_per_atom": 79, "cohesive_energy_eV_per_atom": 2.75, "band_gap_eV": 0.0, "states_at_fermi_level_per_eV_per_atom": 0.36, "unenhanced_sommerfeld_coefficient_mJ_per_K2_per_mol_of_atoms": 0.84, "density_g_per_cm3": 7.82, "volume_Å3_per_atom": 21.66, "magnetic_order": "none", "dimensions_of_bonding": 3, "is_polar": false, "nearest_neighbours_Å": {"Cu–In": 2.72}, "neighbours": {"Cu": "9 In (8 at 2.72 to 2.80 and 1 at 3.47 Å)", "In1": "3 Cu (1 at 2.72, 1 at 2.76 and 1 at 3.47 Å, the nearest two 130° apart) and 8 In at 3.19 to 3.42 Å", "In2": "3 Cu (1 at 2.78, 1 at 2.79 and 1 at 2.80 Å) and 8 In at 3.18 to 3.42 Å"}, "lowest_mixture_of_other_formulas": [{"formula": "CuIn2", "space_group": "Fm-3m", "share_of_atoms": 0.75, "formation_energy_eV_per_atom": -0.078, "structure_is_by_analogy": true}, {"formula": "In", "share_of_atoms": 0.25}], "energy_above_that_mixture_meV_per_atom": 79}, "notes_on_the_results": {"notes": ["Another structure of this formula, one from Alexandria in space group P2_1/m, lies 4 meV per atom below the crystal, which counts as a tie, and has nearly the same volume.", "No moments survive from a start with parallel spins."]}, "run_times": {"relaxation_and_ground_state": ["The learned potential PET-MAD, first guess at the structure, which DFT may not use (16 atoms): 21 s on 4 vCPUs (AMD EPYC).", "r²SCAN single point, 2 runs (16 atoms): 18 s (96 k-points, light settings) and 31 s (36 k-points, spin-polarised) on 4 vCPUs (Intel Xeon).", "r²SCAN single point, 2 runs (16 atoms): 14 s (96 k-points, spin-polarised, light settings) and 17 s (240 k-points) on 16 vCPUs (Intel Xeon).", "r²SCAN relaxation (16 atoms, 120 k-points, 6 steps): 21 s on 16 vCPUs (Intel Xeon).", "r²SCAN single point with band energies (16 atoms, 144 k-points, bands at 142 k-points): 31 s on 16 vCPUs (Intel Xeon).", "Together these used 27 vCPU-minutes."]}}